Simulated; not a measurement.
{"formula": "C13H14N2O4S2", "space_group": "P2_1", "property": "refractive index and optical absorption", "method": {"name": "r²SCAN+rVV10 by independent particles, moved to HSE06's gap, without excitons, local fields, phonons or spin–orbit coupling", "program": "dft", "known_error": "In our tests on three crystals of molecules or rare-gas atoms the refractive index was 6 to 9% too high, partly because their relaxed cells are denser than the measured ones."}, "notes": ["Local fields, which are strong in a molecule or a molecular ion, would lower the index most along its bonds, and can halve the birefringence, though they hardly changed a carbonate's.", "The onsets rest on HSE06's gap, which is too narrow in such crystals, and leave out excitons, which lower a real edge and so take back much of that error, or reverse it. In our two tests, that gap lay 0.3 and 0.4 eV above the measured edge of absorption.", "Coordinates of k are in the reciprocal axes of the conventional cell.", "The remaining notes are on the crystal's structure and ground state.", "In a crystal of molecules, the gap in r²SCAN+rVV10 was typically 35 to 45% narrower than by G₀W₀ in our tests."], "structure": {"cell": {"a": 10.647, "b": 5, "c": 12.613, "beta": 91.15}, "sites": [["C", "2a", 0.0144, 0, 0.3488], ["C", "2a", 0.0262, 0.7213, 0.7096], ["C", "2a", 0.0729, 0.3589, 0.5917], ["C", "2a", 0.1145, 0.783, 0.1519], ["C", "2a", 0.1474, 0.6388, 0.0627], ["C", "2a", 0.1493, 0.9131, 0.3455], ["C", "2a", 0.1509, 0.8014, 0.7097], ["C", "2a", 0.1826, 0.757, 0.2471], ["C", "2a", 0.1979, 0.4376, 0.5897], ["C", "2a", 0.2356, 0.6595, 0.649], ["C", "2a", 0.2493, 0.465, 0.0689], ["C", "2a", 0.2843, 0.5806, 0.2514], ["C", "2a", 0.3181, 0.4342, 0.163], ["H", "2a", 0.0404, 0.3327, 0.2439], ["H", "2a", 0.0327, 0.9107, 0.1473], ["H", "2a", 0.0424, 0.1854, 0.5467], ["H", "2a", 0.0942, 0.6612, -0.011], ["H", "2a", 0.1735, 0.7929, 0.4154], ["H", "2a", 0.1816, 0.9727, 0.7559], ["H", "2a", 0.2105, 0.0899, 0.3491], ["H", "2a", 0.2652, 0.3251, 0.544], ["H", "2a", 0.3374, 0.5553, 0.3252], ["H", "2a", 0.3661, 0.6814, 0.8833], ["H", "2a", 0.3965, 0.2972, 0.1683], ["H", "2a", 0.4641, 0.4026, 0.7239], ["H", "2a", 0.4819, 0.5025, 0.94], ["H", "2a", 0.5023, 0.4219, 0.5923], ["O", "2a", 0.1894, 0.2813, 0.8828], ["O", "2a", 0.3644, 0.0597, 0.9832], ["O", "2a", 0.409, 0.9517, 0.7349], ["O", "2a", 0.415, 0.8804, 0.5409], ["N", "2a", 0.3998, 0.4929, 0.8963], ["N", "2a", 0.4854, 0.5216, 0.6611], ["S", "2a", 0.297, 0.3003, 0.953], ["S", "2a", 0.3922, 0.7744, 0.6455]], "relaxed_in": "r²SCAN+rVV10", "starting_structure": "a measured one from the Crystallography Open Database"}, "values": {"refractive_index_at_long_wavelengths": 1.76, "electronic_permittivity": 3.11, "refractive_index_at_589_nm": 1.8, "refractive_index_at_589_nm_by_polarisation": {"along b": 1.75, "at 21° from c": 1.8, "at 20° from a": 1.86}, "birefringence_at_long_wavelengths": 0.092, "birefringence_at_589_nm": 0.105, "abbe_number": 26, "onset_of_direct_absorption_at_1_per_μm_eV": 5.1, "onset_above_band_gap_eV": 0.2, "onset_of_direct_absorption_at_10_per_μm_eV": 5.13, "direct_absorption_at_589_nm_per_μm": 0, "efficiency_of_an_ideal_solar_cell_0.5_μm_thick_by_direct_absorption_percent": 0.0}, "ground_state": {"method": "r²SCAN+rVV10", "program": "dft", "energy_above_hull_meV_per_atom": 219, "magnetic_order": "none"}, "notes_on_the_results": {"notes": ["Every transition is moved up by 0.81 eV, which makes the least direct gap 5.10 eV, as in HSE06. The band gap in HSE06 is 4.91 eV, and without phonons nothing is absorbed between the two.", "The transition across r²SCAN+rVV10's least direct gap, at the zone-boundary point k = (0, 0, 0.5), is weak: its Kane energy 2|p|²/m is 0.52 eV, as a mean over polarisations. The first transition at that point whose mean Kane energy is 1 eV or more lies 0.20 eV higher. But absorption is strong just above that gap, so the transition across the least direct gap doesn't describe the edge.", "Up to 12 eV, the mean ε₂, smoothed by 0.1 eV, has peaks of 5.6 at 5.5 eV and 2.9 at 11.3 eV."]}, "run_times": {"this_property": ["HSE06 single point with band energies (70 atoms, 8 k-points, bands at 5 k-points): 53 s on 32 vCPUs (Intel Xeon).", "r²SCAN+rVV10 single point with independent-particle optics (70 atoms, 30 k-points, 277 bands, k·p interpolation between the k-points): 59 s on 16 vCPUs (AMD EPYC).", "r²SCAN+rVV10 single point with independent-particle optics (70 atoms, 30 k-points, 1 k-point for the optics, 104 empty bands): 87 s on 16 vCPUs (Intel Xeon).", "Together these used 67 vCPU-minutes."]}}